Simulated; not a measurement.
{"material": "amorphous SiO₂/largely crystalline HfO₂ with an oxide layer of 50% Ag and 50% Mg", "family": "dipole layers between amorphous silica and largely crystalline hafnia", "design": {"dopant": "Mg", "codopant": "Ag", "share": 50}, "added_cations_1e14_per_cm2": {"Ag": 3.63, "Mg": 3.63}, "method": "Learned potentials made this structure. NEP89 quenched the two films, and PET-MAD relaxed them, and then, with every mass set to 25 u, melted the middle of the stack at 5000 K, held it at 3200 K for 4.5 ps, cooled it to 1400 K in 9 ps and then to 100 K, and relaxed it. r²SCAN at 500 eV (PAW, Γ point, dipole correction) then relaxed it for up to 12 steps, towards 0.12 eV/Å. Atoms tagged 0 stayed where the potentials put them, and those tagged 2 moved as one body. The undoped stacks' and crystalline oxides' values were calculated beforehand in the DFT code, with the same PAW files. A threshold shift is the vacuum step of a blank, which is the same stack with a layer of HfO₂, less this stack's.", "check_against_measurements": "This method missed its check: for six elements, differences between mean shifts were 0.32 V off, where 0.25 was allowed and predicting no change gives 0.44. That supports a large change's direction, and not its size. The other quantities are unchecked. No measured shift was compared for Ag.", "limits": "There is no silicon channel, gate metal or fixed charge, and the layer was put at the interface by hand. The potentials have no explicit long-range electrostatics. PET-MAD's energies favour large dipoles more than r²SCAN's do, so it probably exaggerates differences between layers. The slab's free faces can set its gap. The melt's height is fixed by an assumed volume for each oxide, which the added thickness mostly repeats.", "note": "This is one small glass. Its step scatters from glass to glass by 0.6 to 1.2 V, depending on the layer, so only the mean of many is a prediction. A state's shares are as the DFT code divides it among the atoms, and another division would give other shares.", "zero_of_the_shifts": "The blank only adds HfO₂ to HfO₂, which should shift nothing, yet its vacuum step lies 0.26 ± 0.05 V from that of the stack with no layer, for an unknown cause. So the zero of these shifts is unsure by about that much, and those from the blank were mostly more negative than the measured ones.", "threshold_shift_of_all_cells_V": {"mean": -0.776, "standard_error": 0.081, "cells": 123, "mean_from_the_stack_with_no_layer": -0.506}, "r2SCAN": {"vacuum_step_hafnia_less_silica_eV": 0.192, "slab_gap_eV": 3.067, "highest_filled_state_shares": {"Si": 0.0, "O": 0.56, "Hf": 0.04, "Mg": 0.0, "Ag": 0.4}, "lowest_empty_state_shares": {"Si": 0.05, "O": 0.5, "Hf": 0.09, "Mg": 0.03, "Ag": 0.34}, "threshold_shift_V": -2.334, "largest_force_left_eV_per_angstrom": 0.117, "dopants": {"Ag": {"effective_coordination_number": 3.18, "oxygen_bond_angstrom": 2.335, "share_of_its_oxygens_on_Si": 0.4, "share_of_its_oxygens_on_Hf": 0.8}, "Mg": {"effective_coordination_number": 4.24, "oxygen_bond_angstrom": 2.044, "share_of_its_oxygens_on_Si": 0.31, "share_of_its_oxygens_on_Hf": 0.81}}, "Si_O_Si_bridges": 43, "oxygens_on_one_Si": 10, "O_O_bonds": 0}, "structure_from_the_learned_potentials": {"cell_angstrom": [10.5, 10.5, 28.0], "elements": "Si Si O O O Si O Si Si O O Si O O Si O O O O O O Si O O Si Si Si Si O O O Si O O O O Si O Si O O O O O Si O O O Si O O Si O Si O O Si O O O Si O Si O O O O O Si O Si O Hf O Hf O O O O O O O O O Hf Hf Hf Hf O O O O O O O Hf Hf Hf O O O O O Hf Hf O O O O Hf O Hf O O O Hf O Hf Hf O Hf O O Hf O O O O Hf Hf Hf O Hf O O O O O Hf O Hf O O O O O Mg Mg Ag Ag Ag Ag O Mg O Mg O O", "tags": "11010011101110000100101101000010011000100000001101111100010111110011101111111111112121212122211211222122222122221212212212121221212111212111122211111111111111", "positions_angstrom": [[6.865, 8.072, 11.998], [5.573, 7.43, 9.311], [6.332, 1.3, 5.051], [5.594, 4.733, 13.884], [5.314, 8.679, 8.258], [4.929, 1.329, 5.904], [8.257, 2.721, 11.068], [7.173, 3.512, 10.198], [1.104, 9.236, 11.552], [9.841, 3.925, 6.778], [5.833, 2.543, 9.996], [8.686, 1.456, 11.929], [1.122, 3.039, 11.339], [1.359, 10.039, 5.297], [8.41, 9.022, 7.245], [3.289, 8.158, 5.478], [5.456, 6.79, 6.274], [6.659, 4.723, 11.206], [3.045, 9.826, 7.49], [9.927, 9.384, 6.816], [4.354, 6.452, 9.83], [8.284, 3.799, 7.239], [3.162, 2.494, 9.845], [1.354, 0.354, 11.762], [10.483, 0.13, 5.942], [0.246, 7.581, 14.022], [7.74, 1.018, 5.825], [6.879, 6.454, 6.968], [4.402, 2.863, 5.984], [0.426, 1.409, 6.812], [2.035, 2.206, 13.611], [3.821, 6.833, 6.257], [3.861, 0.31, 5.214], [8.171, 4.307, 13.315], [6.916, 6.741, 12.914], [8.003, 7.577, 6.64], [0.567, 2.962, 7.204], [3.082, 6.84, 7.735], [1.041, 1.814, 12.419], [7.867, 2.301, 6.812], [8.279, 9.181, 8.837], [9.19, 0.723, 5.071], [6.716, 6.516, 8.588], [3.444, 5.372, 5.63], [4.472, 10.071, 8.264], [1.948, 3.514, 6.63], [7.55, 0.942, 12.942], [4.405, 0.168, 9.767], [2.856, 9.693, 5.86], [6.091, 9.256, 12.877], [9.974, 1.778, 12.862], [3.3, 5.706, 8.88], [5.885, 8.083, 10.735], [6.848, 10.366, 13.892], [8.104, 3.951, 8.831], [0.556, 2.949, 8.822], [3.469, 4.04, 6.58], [2.561, 8.587, 11.424], [7.447, 10.14, 6.607], [1.416, 6.451, 13.792], [6.796, 5.03, 12.847], [4.37, 1.24, 11.997], [1.751, 3.313, 9.898], [8.31, 8.417, 11.401], [3.98, 4.497, 8.085], [5.157, 0.792, 7.438], [2.114, 4.968, 9.754], [8.954, 0.342, 10.794], [4.48, 1.688, 10.444], [7.414, 4.981, 6.544], [9.052, 9.331, 10.268], [0.133, 8.98, 10.238], [7.95, 6.611, 18.846], [3.386, 4.605, 15.594], [7.568, 2.98, 18.194], [2.642, 7.915, 19.239], [7.023, 0.758, 17.8], [1.296, 5.862, 17.612], [4.143, 9.901, 17.254], [3.536, 1.742, 15.9], [4.486, 5.664, 17.874], [9.37, 3.089, 19.258], [2.446, 9.639, 22.941], [6.116, 8.123, 19.128], [2.444, 2.955, 21.415], [2.004, 5.947, 15.707], [5.943, 8.204, 21.421], [7.515, 7.503, 15.484], [4.194, 6.8, 20.935], [7.177, 4.961, 18.206], [9.445, 9.635, 22.946], [7.694, 9.322, 21.128], [2.443, 1.578, 22.888], [9.325, 8.359, 19.368], [7.463, 5.497, 15.66], [4.196, 0.289, 22.513], [1.694, 2.533, 15.698], [9.06, 4.46, 15.07], [2.444, 6.829, 22.89], [0.694, 9.322, 21.125], [0.697, 6.801, 20.934], [9.764, 5.842, 18.896], [0.694, 4.072, 21.122], [5.944, 2.955, 21.415], [7.695, 0.288, 22.514], [2.442, 4.387, 22.942], [7.693, 6.802, 20.935], [5.637, 7.19, 16.132], [4.193, 1.551, 20.931], [7.695, 5.538, 22.514], [0.697, 1.55, 20.93], [9.444, 2.954, 21.415], [0.902, 2.755, 17.473], [5.946, 4.383, 22.944], [1.029, 0.681, 15.693], [4.194, 5.539, 22.516], [7.696, 1.55, 20.931], [2.327, 9.604, 15.875], [0.695, 5.538, 22.513], [9.445, 6.825, 22.888], [0.609, 4.162, 18.781], [4.195, 4.073, 21.127], [0.921, 9.271, 17.705], [9.444, 8.204, 21.419], [8.108, 7.937, 17.259], [4.198, 9.325, 21.124], [9.444, 1.574, 22.884], [8.579, 3.117, 16.388], [2.446, 8.205, 21.418], [5.34, 1.114, 16.672], [0.695, 0.289, 22.511], [0.594, 4.331, 15.279], [4.346, 7.637, 17.961], [3.012, 7.62, 16.376], [5.944, 9.633, 22.949], [5.839, 2.952, 19.331], [9.445, 4.385, 22.942], [2.443, 3.57, 19.386], [5.405, 4.996, 16.006], [5.734, 0.662, 14.753], [0.7, 7.574, 18.703], [5.946, 1.573, 22.882], [7.695, 4.073, 21.125], [5.942, 6.824, 22.89], [3.252, 9.918, 14.139], [9.373, 6.812, 14.505], [3.949, 9.674, 12.268], [7.598, 9.566, 18.804], [9.573, 10.216, 16.37], [0.851, 0.695, 18.776], [3.828, 0.431, 19.13], [2.319, 6.28, 11.782], [5.803, 3.094, 16.684], [3.842, 1.342, 13.92], [0.198, 8.595, 12.758], [4.288, 4.166, 19.09], [0.782, 8.357, 15.316], [7.795, 9.455, 14.806]]}, "structure_after_r2SCAN": {"cell_angstrom": [10.5, 10.5, 28.0], "elements": "Si Si O O O Si O Si Si O O Si O O Si O O O O O O Si O O Si Si Si Si O O O Si O O O O Si O Si O O O O O Si O O O Si O O Si O Si O O Si O O O Si O Si O O O O O Si O Si O Hf O Hf O O O O O O O O O Hf Hf Hf Hf O O O O O O O Hf Hf Hf O O O O O Hf Hf O O O O Hf O Hf O O O Hf O Hf Hf O Hf O O Hf O O O O Hf Hf Hf O Hf O O O O O Hf O Hf O O O O O Mg Mg Ag Ag Ag Ag O Mg O Mg O O", "tags": "11010011101110000100101101000010011000100000001101111100010111110011101111111111112121212122211211222122222122221212212212121221212111212111122211111111111111", "positions_angstrom": [[6.972, 8.205, 11.951], [5.593, 7.438, 9.319], [6.332, 1.3, 5.051], [5.807, 4.877, 13.804], [5.314, 8.679, 8.258], [4.929, 1.329, 5.904], [8.337, 2.852, 11.051], [7.208, 3.587, 10.198], [1.249, 9.395, 11.392], [9.841, 3.925, 6.778], [5.868, 2.639, 9.946], [8.807, 1.554, 11.824], [1.132, 3.17, 11.318], [1.359, 10.039, 5.297], [8.41, 9.022, 7.245], [3.289, 8.158, 5.478], [5.456, 6.79, 6.274], [6.734, 4.842, 11.154], [3.045, 9.826, 7.49], [9.927, 9.384, 6.816], [4.362, 6.462, 9.831], [8.284, 3.799, 7.239], [3.172, 2.552, 9.81], [1.489, 0.514, 11.595], [10.483, 0.13, 5.942], [0.507, 7.803, 13.913], [7.74, 1.018, 5.825], [6.879, 6.454, 6.968], [4.402, 2.863, 5.984], [0.426, 1.409, 6.812], [2.179, 2.34, 13.498], [3.821, 6.833, 6.257], [3.861, 0.31, 5.214], [8.407, 4.5, 13.166], [7.119, 6.883, 12.851], [8.003, 7.577, 6.64], [0.567, 2.962, 7.204], [3.082, 6.84, 7.735], [1.144, 1.914, 12.358], [7.867, 2.301, 6.812], [8.279, 9.181, 8.837], [9.19, 0.723, 5.071], [6.716, 6.516, 8.588], [3.444, 5.372, 5.63], [4.472, 10.071, 8.264], [1.948, 3.514, 6.63], [7.613, 1.039, 12.748], [4.437, 0.231, 9.743], [2.856, 9.693, 5.86], [6.166, 9.379, 12.803], [10.078, 1.799, 12.805], [3.3, 5.713, 8.874], [5.963, 8.09, 10.717], [6.969, 10.499, 13.765], [8.104, 3.951, 8.831], [0.556, 2.949, 8.822], [3.469, 4.04, 6.58], [2.712, 8.775, 11.23], [7.447, 10.14, 6.607], [1.718, 6.724, 13.673], [6.994, 5.18, 12.771], [4.482, 1.371, 11.935], [1.754, 3.374, 9.873], [8.403, 8.627, 11.384], [3.98, 4.497, 8.085], [5.157, 0.792, 7.438], [2.091, 5.013, 9.697], [9.086, 0.506, 10.621], [4.521, 1.779, 10.384], [7.414, 4.981, 6.544], [9.144, 9.46, 10.202], [0.224, 9.098, 10.121], [8.27, 6.892, 18.699], [3.68, 4.864, 15.49], [7.899, 3.254, 18.046], [2.967, 8.21, 19.077], [7.347, 1.018, 17.613], [1.606, 6.126, 17.487], [4.424, 10.158, 17.129], [3.798, 2.015, 15.784], [4.804, 5.941, 17.744], [9.689, 3.402, 19.1], [2.785, 9.968, 22.776], [6.442, 8.421, 18.957], [2.783, 3.284, 21.25], [2.302, 6.184, 15.587], [6.283, 8.532, 21.256], [7.806, 7.712, 15.347], [4.534, 7.129, 20.77], [7.516, 5.241, 18.033], [9.785, 9.964, 22.78], [8.033, 9.651, 20.963], [2.783, 1.908, 22.723], [9.651, 8.667, 19.2], [7.735, 5.711, 15.49], [4.536, 0.618, 22.348], [1.949, 2.785, 15.58], [9.338, 4.692, 14.897], [2.784, 7.158, 22.725], [1.034, 9.651, 20.96], [1.036, 7.13, 20.769], [10.08, 6.145, 18.766], [1.033, 4.401, 20.957], [6.284, 3.284, 21.25], [8.035, 0.617, 22.349], [2.781, 4.716, 22.777], [8.032, 7.131, 20.77], [5.933, 7.452, 15.984], [4.532, 1.88, 20.766], [8.034, 5.868, 22.349], [1.036, 1.879, 20.764], [9.784, 3.283, 21.25], [1.199, 3.039, 17.35], [6.285, 4.712, 22.779], [1.27, 0.936, 15.606], [4.533, 5.868, 22.351], [8.035, 1.879, 20.766], [2.55, 9.833, 15.806], [1.034, 5.867, 22.348], [9.784, 7.154, 22.723], [0.938, 4.459, 18.644], [4.534, 4.402, 20.962], [1.238, 9.56, 17.572], [9.784, 8.533, 21.254], [8.444, 8.178, 17.089], [4.537, 9.654, 20.959], [9.784, 1.903, 22.719], [8.888, 3.362, 16.227], [2.785, 8.534, 21.253], [5.615, 1.381, 16.567], [1.035, 0.618, 22.346], [0.88, 4.601, 15.138], [4.658, 7.918, 17.822], [3.289, 7.872, 16.245], [6.283, 9.962, 22.784], [6.172, 3.24, 19.166], [9.784, 4.714, 22.777], [2.777, 3.857, 19.221], [5.704, 5.238, 15.91], [5.923, 0.828, 14.659], [1.019, 7.855, 18.556], [6.285, 1.902, 22.717], [8.034, 4.402, 20.96], [6.281, 7.153, 22.725], [3.415, 10.114, 14.029], [9.655, 6.992, 14.364], [4.058, 9.84, 12.181], [7.938, 9.845, 18.635], [9.774, 10.569, 16.169], [1.13, 0.987, 18.628], [4.138, 0.708, 18.997], [2.866, 6.503, 11.828], [6.101, 3.349, 16.55], [4.025, 1.512, 13.842], [0.388, 8.794, 12.639], [4.614, 4.432, 18.932], [0.995, 8.604, 15.208], [8.012, 9.628, 14.6]]}, "run_times": ["melt and quench of 2 cells with the learned potential PET-MAD, 64 runs (158 atoms): 2,712 to 5,168 s each on 4 vCPUs (AMD EPYC, Intel Xeon).", "r²SCAN relaxation, 124 runs (158 atoms): 103 to 993 s each on 16 vCPUs (AMD EPYC, Intel Xeon).", "HSE06 single point, 3 runs (158 atoms): 887 to 1,082 s each on 16 vCPUs (Intel Xeon)."]}